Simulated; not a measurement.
{"title": "COF₂ breaking its C–F bond, on bare GaAs(110)", "sort": "an etchant's dissociation", "process": "chemical etching, by neutral molecules or atoms in a vacuum, with no ions, light or solvent", "equation": "the surface + COF₂(g) → COF (on 1 As) + F (on 1 Ga)", "notation": "A star marks an atom that is bound to the rest of the solid, a dot a dangling bond, and (g) one molecule or atom in the gas.", "surface": "bare GaAs(110).", "molecules": ["COF₂, carbonyl fluoride"], "series": [{"series": "A molecule breaks one of its bonds on a bare surface (the surface: bare GaAs(110))", "what_changes": "the etchant", "here": "COF₂"}, {"series": "A molecule breaks one of its bonds on a bare surface (the etchant: COF₂)", "what_changes": "the surface and its site", "here": "bare GaAs(110)"}], "method": {"slab": "The slab was cut from the bulk crystal, with 5 atomic layers and a bare, relaxed back. The lowest 2 are held. For this record DFT relaxed all but the 24 held atoms of the slab's 60 (Ga₃₀As₃₀), in a periodic cell of 11.98 by 11.30 Å at 90° (1.35 nm²) that is 25 Å high. The cell's sides and the held atoms' places were set beforehand, with our DFT code, another plane-wave PAW code.", "dft": "Plane-wave PAW DFT in VASP 6.6.1, with a cutoff of 500 eV, a 2×2 mesh of k-points shifted from Γ by 0.5 and 0.5 of a step, Gaussian smearing of 0.01 eV and a dipole correction. Each gas is one molecule in a box, at the same cutoff. The PAW datasets are VASP's As_GW, As_d, C_GW_new, F_GW_new, Ga_d and O_GW_new, whose projectors are applied in real space on slabs. Of an element's two, the one with the d shell as valence is for its atoms in the bonds that the search named, those that leave, those bound to N, O or F before the step, and a gas's. Structures were converged on r²SCAN+rVV10's own forces, to 0.045 eV/Å unless a doubt says otherwise, by our optimiser, in which a learned potential only chooses the next point. Each energy is then a single point from a fresh start, with its total moment held at a whole number. Where a closed shell on a slab had orbitals that polarise easily, or a narrow gap, a start with opposed moments was tried too, and a triplet if that won, if the gap was narrow or, in r²SCAN+rVV10, if one atom had filled and empty levels close together. A molecule with a small gap was tried at other total moments. Other methods began from r²SCAN+rVV10's moments, and on a slab kept an open shell's total. The lowest state is given, and that search can miss a lower one. The values in HSE06-D3(BJ), rev-vdW-DF2 and RPBE are such single points on r²SCAN+rVV10's structures, and not those methods' own minima or saddles. RPBE has no dispersion term, so can put a state that dispersion binds, as it does a large adsorbed molecule, far too high. Short launches in RPBE start each run, seed its spins, and print the charges of r²SCAN+rVV10's orbitals, which they then hold still. Their energies and forces, of which VASP can warn, aren't used. HSE06's exact exchange is on VASP's coarser grid (PRECFOCK = Fast), which by an estimate puts about 1% of such cases off by 0.02 to 0.05 eV, or over 10% of a small value.", "search": "Paths were searched with the potential PET-MAD (PET-MAD-S 1.6, learned from r²SCAN without spin), with D3(BJ) added. From 4 choices of reacting atoms it relaxed 107 poses with the bonds half made, tried to climb from 16 of them to saddles, and drove the bonds from 10 other starts, and found 10 paths, repeats included. The choices were of these sorts: with only F drawn to Ga; with F drawn to Ga and C to As; with F drawn to Ga and C to Ga. 5 of the lowest paths were then tried in DFT. The record gives one that runs downhill from the gas if there is one, and otherwise the lowest, preferring those without side reactions. Each saddle has a negative curvature in DFT, and was followed down on both sides. A lower path, or another reaction altogether, may exist. Any barrier between the gas and the path's start wasn't searched for in DFT. Beside those counts, a second search from 40 new starts, with another learned potential, offered DFT two further paths. The lowest product was sought from poses of the whole gas, and then by 200 relaxations in another learned potential, with the fragments set down at random sites or as in like cases' products. DFT relaxed 4 of the forms that those searches gave. The times that are listed leave out those searches' runs on the potentials.", "zero_point_terms": "They are harmonic, from the vibrations of 12 atoms at and around the reacting bonds, with all the others held. DFT's are from central differences of 0.03 Å, which soften the turning of an X–H, so that a free H₂'s or HF's reads up to about 200i cm⁻¹. "}, "known_errors": ["This sort of step hasn't been checked against measurements. Where 17 saddles from the same search were set against experiments, mostly for small molecules on silicon and metals, r²SCAN+rVV10's energy from the gas was off by 0.38 eV on average (70% of their mean size), and too low in 16. These checks, and any counts of repeated searches, are from calculations in our DFT code, another code. The quickest 26 of 28 steps that were searched afresh in both codes had the same sort of outcome, though in one a search found only a part of the path. Their r²SCAN+rVV10 barriers and other energies differed by a mean 0.018 eV (under 2%), and by at most 0.05 eV but for two reaction energies (0.13 and 0.28 eV), whose searches probably found different products. The other 2 weren't compared.", "In a random 44 steps with a whole barrier, a harder search from another seed moved that by a mean 0.04 eV (3%), and lowered no highest saddle by over 0.05 eV, but in two it found only a barrier 0.3 or 0.5 eV (5 or 48%) higher. Of eight with a partial or stray path, it lowered one by 1.05 eV (75% of those barriers' mean). Of 11 with no barrier, it gave a saddle in one. ", "Energies are electronic ones, extrapolated to no smearing, with no zero-point, thermal or entropy terms and no spin–orbit coupling. They hold for this slab and coverage, and the slab's size wasn't varied for this case.", "The usual search tries only some starts, at nearby pairs of sites, so for a dissociation it can miss a much easier route, such as an attack from another side or by a farther atom."], "doubts": ["Some of these results are doubtful; see the notes after them."], "reacting_bonds": {"mechanism_searched": "One C–F bond parts. The halves were drawn towards open atoms of the surface, but are free to end anywhere, or to part further.", "site_and_mechanism": "with F drawn to Ga and C to As", "bonds_to_break": ["F63–C61"], "pairs_that_the_search_drew_together": ["Ga49–F63", "As56–C61"]}, "outcome": "One saddle was found on the path. The lowest product found with no other bond of the gas parted is another form of COF (on 1 As) + F (on 1 Ga).", "values": [{"quantity": "barrier, for a later part of the step", "definition": "The energy of the saddle less that of the adsorbed complex.", "eV": {"r²SCAN+rVV10": 0.16, "HSE06-D3(BJ)": 0.39, "rev-vdW-DF2": 0.02, "RPBE": 0.32}, "agreement": "The slab's 3 methods with dispersion span 0.37 eV, or 231% of r²SCAN+rVV10's value.", "zero_point_term_to_add_eV": {"r²SCAN+rVV10": -0.06}}, {"quantity": "saddle's energy from the gas, for a later part of the step", "definition": "The energy of the saddle less that of the reactants apart. It's negative where the saddle lies below the gas's level.", "eV": {"r²SCAN+rVV10": -0.34, "HSE06-D3(BJ)": -0.05, "rev-vdW-DF2": -0.32, "RPBE": 0.46}, "agreement": "The slab's 3 methods with dispersion agree on the sign, and span 0.29 eV, or 85% of r²SCAN+rVV10's value. RPBE, without dispersion, has the opposite sign to r²SCAN+rVV10.", "zero_point_term_to_add_eV": {"r²SCAN+rVV10": -0.04}}, {"quantity": "reverse barrier, for a part of the step", "definition": "The energy of the saddle less that of the path's end.", "eV": {"r²SCAN+rVV10": 0.62, "HSE06-D3(BJ)": 0.76, "rev-vdW-DF2": 0.59, "RPBE": 0.79}, "agreement": "The slab's 3 methods with dispersion span 0.17 eV, or 27% of r²SCAN+rVV10's value.", "zero_point_term_to_add_eV": {"r²SCAN+rVV10": -0.02}}, {"quantity": "largest rise", "definition": "Each method's own largest rise from one state to a later one, between the reactants and the products, among the states that it calculated. In r²SCAN+rVV10 it's from the adsorbed complex to the saddle.", "eV": {"r²SCAN+rVV10": 0.16, "HSE06-D3(BJ)": 0.39, "rev-vdW-DF2": 0.02, "RPBE": 0.46}, "agreement": "The slab's 3 methods with dispersion span 0.37 eV, or 231% of r²SCAN+rVV10's value.", "zero_point_term_to_add_eV": {"r²SCAN+rVV10": -0.06}}, {"quantity": "adsorption energy", "definition": "The energy of the adsorbed complex less that of the reactants apart. It's negative where the gas binds, before it reacts. Only places near the reacting sites were searched.", "eV": {"r²SCAN+rVV10": -0.5, "HSE06-D3(BJ)": -0.44, "rev-vdW-DF2": -0.34, "RPBE": 0.14}, "agreement": "The slab's 3 methods with dispersion agree on the sign, and span 0.16 eV, or 32% of r²SCAN+rVV10's value. RPBE, without dispersion, has the opposite sign to r²SCAN+rVV10.", "zero_point_term_to_add_eV": {"r²SCAN+rVV10": 0.02}}, {"quantity": "reaction energy", "definition": "The energy of the path's end less that of the reactants apart. It's negative where the step releases energy. The product is the minimum in which this path ends, and may not be the lowest.", "eV": {"r²SCAN+rVV10": -0.96, "HSE06-D3(BJ)": -0.81, "rev-vdW-DF2": -0.91, "RPBE": -0.33}, "agreement": "The slab's 3 methods with dispersion agree on the sign, and span 0.15 eV, or 16% of r²SCAN+rVV10's value. RPBE, without dispersion, has the same sign as r²SCAN+rVV10.", "zero_point_term_to_add_eV": {"r²SCAN+rVV10": -0.02}}, {"quantity": "reaction energy to the lowest product found", "definition": "The energy of the same bond's splitting, to the lowest product of a separate search over sites and conformers, which a learned potential proposed and DFT relaxed. No path to that product was calculated. This case's series take this value. In it C61 is bonded to O62, F64 and As55; F63 is bonded to Ga49.", "eV": {"r²SCAN+rVV10": -1.25, "HSE06-D3(BJ)": -1.15, "rev-vdW-DF2": -1.18, "RPBE": -0.63}, "agreement": "The slab's 3 methods with dispersion agree on the sign, and span 0.10 eV, or 8% of r²SCAN+rVV10's value. RPBE, without dispersion, has the same sign as r²SCAN+rVV10."}], "states": {"about": "All of these are r²SCAN+rVV10's, unless a key names another method. An atom's number is its place in the cell, and a bonded neighbour is any atom within about 1.3 times the sum of the covalent radii, which at a saddle can be a mere contact. Energies count from the surface before the step, with any arriving gas far away. An imaginary wavenumber is from DFT's curvature along a direction that the optimiser's model gave, so its size is roughly a lower limit. Stiff vibrations are the harmonic ones above 1300 cm⁻¹, of the atoms around the reacting bonds alone. A slab's gap and edges are those of the whole thin slab at its k-points, surface states and underside included, so they aren't the material's own. Those points omit Γ, so they can overstate even the slab's gap, and serve only to compare states. Where a molecule has no bound empty level, its LUMO is a state of its box. The dipole is the whole cell's, and is positive where its positive end is on top. Bader's charges are from VASP's smooth valence density, in basins that critic2 found, and in tests lay up to 0.23 e from those of our DFT code (about 6% of Si's, and 10% of H's). ", "in_order": [{"state": "the surface before the step", "is": "a minimum", "bonded_neighbours_Å": {"Ga49": "As43 2.42, As59 2.42, As55 2.42", "As56": "Ga52 2.42, Ga50 2.42, Ga39 2.47"}, "bader_charges_e": {"Ga49": 0.65, "As56": -0.6}, "gap_eV": {"r²SCAN+rVV10": 1.69, "HSE06-D3(BJ)": 2.03}, "band_edges_from_the_vacuum_eV": {"r²SCAN+rVV10": {"highest_filled": -5.54, "lowest_empty": -3.86}, "HSE06-D3(BJ)": {"highest_filled": -5.7, "lowest_empty": -3.67}}, "dipole_e_Å": 0.0}, {"state": "the arriving gas", "is": "a molecule of COF₂", "lengths_Å": {"F63–C61": 1.32}, "stiff_vibrations_per_cm": [1967], "bonded_neighbours_Å": {"C61": "O62 1.17, F63 1.32, F64 1.32", "F63": "C61 1.32"}, "bader_charges_e": {"C61": 2.46, "F63": -0.65}, "homo_lumo_gap_eV": {"r²SCAN+rVV10": 7.49, "HSE06-D3(BJ)": 9.05}}, {"state": "the adsorbed complex", "is": "a minimum off the path, the lowest that was found with the gas whole, which may lie at another site", "energy_eV": -0.5, "lengths_Å": {"F63–C61": 1.3, "O62–Ga51": 2.34, "C61–Ga51": 3.3}, "stiff_vibrations_per_cm": [1862], "bonded_neighbours_Å": {"Ga51": "O62 2.34, As45 2.43, As55 2.43, As57 2.44", "C61": "O62 1.19, F64 1.30, F63 1.30", "O62": "C61 1.19, Ga51 2.34", "F63": "C61 1.30"}, "bader_charges_e": {"Ga51": 0.77, "C61": 2.48, "O62": -1.21, "F63": -0.66, "sum over the atoms from the gas": -0.04}, "gap_eV": {"r²SCAN+rVV10": 1.69, "HSE06-D3(BJ)": 2.04}, "dipole_e_Å": 0.27, "other_bonds_since_the_reactants": "Ga51–O62 formed"}, {"state": "the path's start", "is": "a minimum", "energy_eV": -0.49, "lengths_Å": {"F63–C61": 1.4, "Ga49–F63": 2.95, "As56–C61": 2.17}, "other_bonds_since_the_reactants": "Ga51–O62 formed"}, {"state": "the saddle", "is": "a saddle", "energy_eV": -0.34, "lengths_Å": {"F63–C61": 1.65, "Ga49–F63": 2.2, "As56–C61": 2.11}, "imaginary_wavenumber_per_cm": 229, "stiff_vibrations_per_cm": [1496], "bonded_neighbours_Å": {"Ga49": "F63 2.20, As55 2.41, As43 2.42, As59 2.48", "As56": "C61 2.11, Ga39 2.48, Ga52 2.48, Ga50 2.49", "C61": "O62 1.23, F64 1.35, F63 1.65, As56 2.11", "F63": "C61 1.65, Ga49 2.20"}, "bader_charges_e": {"Ga49": 0.83, "As56": -0.32, "C61": 1.66, "F63": -0.65, "sum over the atoms from the gas": -0.93}, "gap_eV": {"r²SCAN+rVV10": 1.68, "HSE06-D3(BJ)": 2.03}, "dipole_e_Å": -0.17, "other_bonds_since_the_reactants": "Ga51–O62 formed"}, {"state": "the path's end", "is": "a minimum", "energy_eV": -0.96, "lengths_Å": {"F63–C61": 2.83, "Ga49–F63": 1.81, "As56–C61": 1.99}, "stiff_vibrations_per_cm": [1815], "bonded_neighbours_Å": {"Ga49": "F63 1.81, As55 2.47, As43 2.47, As59 2.47", "As56": "C61 1.99, Ga52 2.48, Ga50 2.49, Ga39 2.51", "C61": "O62 1.19, F64 1.34, As56 1.99", "F63": "Ga49 1.81"}, "bader_charges_e": {"Ga49": 1.05, "As56": -0.24, "C61": 1.49, "F63": -0.75, "sum over the atoms from the gas": -1.09}, "gap_eV": {"r²SCAN+rVV10": 1.66, "HSE06-D3(BJ)": 2.02}, "dipole_e_Å": -0.27}]}, "structures": {"about": "Positions in Å of the reacting groups and the atoms that hold them, with the vacuum along +z. The minima and saddles are r²SCAN+rVV10's. The slab is periodic in its plane, so two bonded atoms may be printed a cell apart.", "the path's start": "Ga39 6.01 -2.78 12.09; As43 3.99 -1.41 12.21; Ga49 3.96 0.39 13.84; Ga50 3.92 -5.20 13.86; Ga51 7.79 -0.01 14.08; Ga52 8.20 -5.26 13.80; As55 5.95 1.55 14.50; As56 6.11 -4.06 14.21; As59 1.94 1.55 14.50; C61 6.43 -2.36 15.52; O62 7.42 -1.63 15.25; F63 5.18 -1.73 15.49; F64 6.50 -2.94 16.76", "the saddle": "Ga39 5.99 -2.76 12.03; As43 3.98 -1.41 12.13; Ga49 4.10 0.15 13.98; Ga50 3.85 -5.19 13.86; Ga51 7.82 0.07 14.03; Ga52 8.16 -5.21 13.82; As55 5.98 1.57 14.50; As56 6.02 -4.01 14.17; As59 2.05 1.43 14.54; C61 6.24 -2.33 15.42; O62 7.19 -1.56 15.26; F63 4.80 -1.58 15.15; F64 6.00 -2.75 16.68", "the path's end": "Ga39 5.97 -2.73 12.12; As43 3.98 -1.36 12.23; Ga49 4.00 0.12 14.20; Ga50 3.75 -5.34 13.84; Ga51 7.94 0.36 13.89; Ga52 8.22 -5.35 13.77; As55 5.97 1.57 14.53; As56 5.99 -4.29 14.08; As59 2.02 1.57 14.51; C61 6.24 -2.97 15.55; O62 7.00 -2.05 15.53; F63 4.03 -1.20 15.44; F64 5.53 -3.29 16.63"}, "notes_on_the_results": {"doubts": ["The path starts from an adduct, with As56–C61 formed already. No saddle was located for that, and any adsorption energy may be an adduct's."]}, "run_times": ["search for the step's paths with the learned potential PET-MAD and D3(BJ) (64 atoms): 854 s on 16 vCPUs (Intel Xeon).", "starts for a second search with the learned potential PET-MAD and D3(BJ) (64 atoms): 150 s on 8 vCPUs (AMD EPYC).", "searches for saddles and their ends with a learned potential, and not DFT (64 atoms): 113 s on one shared H100.", "single points on a second search's paths with the learned potential PET-MAD and D3(BJ) (64 atoms): 35 s on 4 vCPUs (Intel Xeon).", "r²SCAN+rVV10 relaxation in VASP, with the learned potential PET-MAD choosing the steps, 9 runs (60 to 64 atoms): 523 to 7,495 s each on 32 vCPUs (AMD EPYC, Intel Xeon).", "r²SCAN+rVV10 single point in VASP, after a rough start in RPBE, 11 runs (60 to 64 atoms): 368 to 758 s each on 32 vCPUs (AMD EPYC, Intel Xeon).", "r²SCAN+rVV10 relaxation of a molecule in VASP, with the learned potential PET-MAD choosing the steps (4 atoms): 619 s on 8 vCPUs (AMD EPYC).", "r²SCAN+rVV10 single point of a molecule in VASP, after a rough start in RPBE (4 atoms): 80 s on 8 vCPUs (AMD EPYC).", "r²SCAN+rVV10 search for saddles and their ends in VASP, with the learned potential PET-MAD choosing the steps (64 atoms): 9,121 s on 32 vCPUs (AMD EPYC).", "rev-vdW-DF2 single point in VASP, after a rough start in RPBE, 5 runs (60 to 64 atoms): 232 to 905 s each on 32 vCPUs (AMD EPYC, Intel Xeon).", "RPBE single point in VASP, after a rough start in RPBE, 5 runs (60 to 64 atoms): 232 to 330 s each on 32 vCPUs (AMD EPYC, Intel Xeon).", "HSE06-D3(BJ) single point in VASP, after a rough start in RPBE, 5 runs (60 to 64 atoms): 2,336 to 3,100 s each on 32 vCPUs (AMD EPYC, Intel Xeon).", "rev-vdW-DF2 single point of a molecule in VASP, after a rough start in RPBE (4 atoms): 43 s on 8 vCPUs (AMD EPYC).", "RPBE single point of a molecule in VASP, after a rough start in RPBE (4 atoms): 26 s on 8 vCPUs (AMD EPYC).", "HSE06-D3(BJ) single point of a molecule in VASP, after a rough start in RPBE (4 atoms): 36 s on 8 vCPUs (AMD EPYC).", "r²SCAN+rVV10 force constants by finite differences in VASP, 4 runs (60 to 64 atoms): 8,796 to 18,397 s each on 32 vCPUs (AMD EPYC, Intel Xeon).", "r²SCAN+rVV10 force constants by finite differences in VASP (4 atoms): 555 s on 8 vCPUs (AMD EPYC)."]}